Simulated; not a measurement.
{"formula": "Al4SnO7", "space_group": "Pmn2_1", "property": "refractive index and optical absorption", "method": {"name": "r²SCAN by independent particles, moved to HSE06's gap, without excitons, local fields, phonons or spin–orbit coupling", "program": "dft", "known_error": "In our tests on 54 crystals with direct gaps over 1.2 eV, it missed the refractive index measured below the gap by 3% on average, while Abbe numbers were about a quarter too high, and absorption near the edge was often only half the measured."}, "notes": ["The remaining notes are on the crystal's structure and ground state.", "The gap in r²SCAN is typically 20 to 30% too narrow, by our tests."], "values": {"refractive_index_at_long_wavelengths": 1.73, "electronic_permittivity": 3.01, "refractive_index_at_589_nm": 1.77, "refractive_index_at_589_nm_by_polarisation": {"along a": 1.79, "along b": 1.78, "along c": 1.74}, "birefringence_at_long_wavelengths": 0.042, "birefringence_at_589_nm": 0.05, "abbe_number": 32, "onset_of_direct_absorption_at_1_per_μm_eV": 5.08, "onset_above_band_gap_eV": 0.41, "onset_of_direct_absorption_at_10_per_μm_eV": 5.34, "direct_absorption_at_589_nm_per_μm": 0, "efficiency_of_an_ideal_solar_cell_0.5_μm_thick_by_direct_absorption_percent": 0.0}, "structure": {"cell": {"a": 12.64, "b": 5.177, "c": 4.966}, "sites": [["Al", "4b", 0.1207, 0.1699, 0], ["Al", "4b", 0.2443, 0.6732, 0.0139], ["Sn", "2a", 0, 0.6663, 0.3401], ["O", "2a", 0, 0.3104, 0.1005], ["O", "4b", 0.1237, 0.8375, 0.0835], ["O", "4b", 0.1479, 0.1957, 0.6646], ["O", "4b", 0.2199, 0.3643, 0.1676]], "relaxed_in": "r²SCAN", "starting_structure": "a calculated one from the Alexandria database"}, "ground_state": {"method": "r²SCAN", "program": "dft", "energy_above_hull_meV_per_atom": 110, "magnetic_order": "none"}, "notes_on_the_results": {"notes": ["Every transition is moved up by 0.68 eV, which makes the least direct gap 5.08 eV, as in HSE06. The band gap in HSE06 is 4.67 eV, and without phonons nothing is absorbed between the two.", "The transition across r²SCAN's least direct gap, at Γ, is allowed: its Kane energy 2|p|²/m is 2.11 eV, as a mean over polarisations (6.3 along a, 0.00 along b and 0.00 along c).", "Some polarisation reaches 1 per μm at 5.08 eV, and at 5.40 eV all of them do, a spread of 0.32 eV. By axis, it is first reached at 5.08 eV along a, 5.29 eV along b and 5.40 eV along c.", "Up to 12 eV, the mean ε₂, smoothed, has peaks of 3.4 at 6.2 eV, 2.8 at 7.0 eV and 2.5 at 10.1 eV.", "The onsets share the error of HSE06's gap. In our tests on crystals other than halides to which it gave 4 to 6 eV, HSE06 missed 14 measured band gaps by 0.4 eV on average, nearly always too narrow, and 28 edges of absorption by as much, either way."]}, "run_times": {"this_property": ["HSE06 single point with band energies (24 atoms, 18 k-points, bands at 1 k-point): 20 s on 16 vCPUs (AMD EPYC).", "r²SCAN single point with independent-particle optics, 2 runs (24 atoms, 60 k-points): 29 s (1 k-point for the optics, 41 empty bands) and 6.4 min (71 empty bands) on 4 vCPUs (AMD EPYC).", "Together these used 33 vCPU-minutes."]}}